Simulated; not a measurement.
{"material": "amorphous SiO₂/largely crystalline HfO₂ with an oxide layer of 50% Bi and 50% Sn, at 3.6×10¹⁴ cations/cm²", "family": "thinner and thicker dipole layers between amorphous silica and largely crystalline hafnia", "design": {"dopant": "Bi", "codopant": "Sn", "share": 50, "cations": 4}, "added_cations_1e14_per_cm2": {"Bi": 1.81, "Sn": 1.81}, "method": "Learned potentials made this structure. NEP89 quenched the two films, and PET-MAD relaxed them, and then, with every mass set to 25 u, melted the middle of the stack at 5000 K, held it at 3200 K for 4.5 ps, cooled it to 1400 K in 9 ps and then to 100 K, and relaxed it. r²SCAN at 500 eV (PAW, Γ point, dipole correction) then relaxed it for up to 12 steps, towards 0.12 eV/Å. Atoms tagged 0 stayed where the potentials put them, and those tagged 2 moved as one body. The undoped stacks' and crystalline oxides' values were calculated beforehand in the DFT code, with the same PAW files. A threshold shift is the vacuum step of a blank, which is the same stack with a layer of HfO₂, less this stack's. The blank's layer has as many cations as this one. What HSE06 adds to the blank is taken from a blank with eight. No cell was tested for whether bonds still join the silica to the hafnia.", "check_against_measurements": "At this dose the method failed its check. With La, Al and Y, mean shifts from the blank were 0.165 V off, where predicting no shift gives 0.166, though the three came out in the measured order. From the stack with no layer, which wasn't the check's zero, they were 0.05 V off. The measured values were interpolated or scaled from other doses, and the other elements and quantities are unchecked at this one. No measured shift was compared for Bi. No measured shift was compared for Sn.", "limits": "There is no silicon channel, gate metal or fixed charge, and the layer was put at the interface by hand. The potentials have no explicit long-range electrostatics. PET-MAD's energies favour large dipoles more than r²SCAN's do, so it probably exaggerates differences between layers. The slab's free faces can set its gap. The melt's height is fixed by an assumed volume for each oxide, which the added thickness mostly repeats.", "note": "This is one small glass. Its step scatters from glass to glass by 0.6 to 1.2 V, depending on the layer, so only the mean of many is a prediction. A state's shares are as the DFT code divides it among the atoms, and another division would give other shares.", "zero_of_the_shifts": "The blank only adds HfO₂ to HfO₂, which should shift nothing, yet its vacuum step lies 0.21 ± 0.05 V from that of the stack with no layer, for an unknown cause. So the zero of these shifts is unsure by about that much, and those from the blank were mostly more negative than the measured ones. This layer's mean shift is negative from the blank and positive from the stack with no layer, so the calculation doesn't show which way it moves a threshold.", "threshold_shift_of_all_cells_V": {"mean": -0.192, "standard_error": 0.061, "cells": 123, "mean_from_the_stack_with_no_layer": 0.01}, "r2SCAN": {"vacuum_step_hafnia_less_silica_eV": -1.173, "slab_gap_eV": 3.29, "highest_filled_state_shares": {"Si": 0.02, "O": 0.94, "Hf": 0.04, "Bi": 0.0, "Sn": 0.0}, "lowest_empty_state_shares": {"Si": 0.04, "O": 0.54, "Hf": 0.06, "Bi": 0.01, "Sn": 0.36}, "threshold_shift_V": -0.148, "largest_force_left_eV_per_angstrom": 0.406, "dopants": {"Bi": {"effective_coordination_number": 3.13, "oxygen_bond_angstrom": 2.124, "share_of_its_oxygens_on_Si": 0.57, "share_of_its_oxygens_on_Hf": 0.29}, "Sn": {"effective_coordination_number": 4.41, "oxygen_bond_angstrom": 2.038, "share_of_its_oxygens_on_Si": 0.73, "share_of_its_oxygens_on_Hf": 0.27}}, "Si_O_Si_bridges": 41, "oxygens_on_one_Si": 14, "O_O_bonds": 0}, "structure_from_the_learned_potentials": {"cell_angstrom": [10.5, 10.5, 28.0], "elements": "Si Si O O O O Si Si O Si Si Si O O Si O O O O O Si Si Si O Si Si O O Si Si O Si O O O O O Si Si O O O O O O O O O O O Si O Si O O O Si O O O Si O O O O O O O O Si Si O O O O O Hf Hf Hf O O O Hf O O O O O Hf O Hf O Hf O O O O Hf O O Hf O Hf Hf Hf O O Hf Hf O Hf O O O O O Hf O O O O O Hf Hf Hf O Hf O Hf O O O O O O Hf O O O O O Hf O Hf O O Bi Bi O O O O O Sn Sn", "tags": "11101110100010000010101010011111000100001110011001001010010111100110010111211111121212222121212112221222111211222212111221212112221111222222112111111111111", "positions_angstrom": [[2.845, 0.939, 11.741], [8.239, 0.966, 9.254], [1.78, 5.838, 9.745], [2.651, 1.291, 7.257], [3.884, 8.098, 10.664], [7.567, 10.241, 12.006], [4.263, 7.744, 12.207], [8.625, 1.405, 6.148], [8.467, 7.93, 12.751], [2.862, 2.906, 7.188], [1.826, 6.92, 8.541], [10.411, 3.842, 6.098], [3.125, 8.273, 13.231], [6.499, 3.457, 7.421], [7.624, 4.631, 7.465], [4.256, 3.054, 6.266], [7.015, 5.874, 6.642], [8.949, 10.359, 5.725], [5.776, 8.32, 12.43], [7.37, 8.236, 5.6], [9.042, 0.435, 11.97], [3.783, 0.12, 7.295], [3.665, 2.996, 10.046], [3.461, 9.398, 6.264], [7.259, 8.625, 11.878], [7.291, 8.768, 8.806], [8.755, 1.414, 7.791], [9.94, 10.042, 13.132], [9.555, 8.524, 13.84], [8.158, 4.004, 10.334], [1.943, 4.783, 12.555], [3.544, 4.782, 12.692], [2.096, 7.242, 5.395], [6.136, 8.044, 7.916], [7.091, 1.838, 5.662], [8.183, 4.222, 17.048], [9.135, 4.276, 7.011], [0.604, 6.722, 5.882], [6.324, 7.329, 6.452], [3.176, 3.6, 8.646], [2.07, 1.168, 13.117], [9.454, 1.85, 12.656], [7.038, 4.202, 11.472], [7.843, 4.937, 9.029], [9.776, 2.42, 5.516], [7.431, 8.147, 10.314], [1.638, 8.399, 9.222], [1.421, 3.504, 6.681], [3.222, 7.095, 7.718], [9.702, 4.216, 10.745], [3.409, 7.758, 6.239], [8.639, 8.682, 7.847], [1.992, 7.955, 14.405], [4.869, 7.239, 5.731], [4.324, 6.16, 12.448], [10.0, 7.893, 5.617], [8.78, 8.806, 6.198], [2.316, 10.092, 11.035], [7.026, 10.352, 9.054], [7.795, 2.348, 10.03], [4.749, 4.104, 15.589], [4.129, 3.866, 11.422], [2.476, 2.087, 10.638], [5.224, 0.85, 7.07], [3.758, 9.966, 8.756], [0.475, 7.744, 13.685], [4.153, 4.124, 14.066], [0.204, 5.249, 5.261], [0.657, 6.54, 7.499], [2.92, 9.153, 9.881], [5.748, 2.313, 6.549], [9.357, 0.396, 10.354], [0.912, 4.383, 17.186], [6.02, 2.661, 18.908], [7.763, 2.51, 22.733], [4.427, 0.973, 12.125], [7.128, 5.991, 17.337], [4.471, 4.191, 18.703], [4.806, 7.926, 18.579], [8.627, 0.933, 16.73], [6.13, 0.601, 17.192], [2.513, 6.015, 22.727], [10.09, 7.809, 18.675], [10.204, 2.513, 22.676], [5.613, 5.345, 16.159], [7.765, 6.009, 22.728], [2.506, 9.514, 22.731], [10.158, 7.766, 20.719], [8.909, 7.762, 22.306], [0.816, 9.516, 19.103], [6.322, 9.51, 21.206], [0.795, 0.655, 17.194], [8.91, 0.759, 22.308], [5.712, 2.819, 15.869], [7.436, 4.256, 20.916], [6.508, 7.901, 17.144], [5.976, 9.517, 19.169], [3.656, 0.761, 22.306], [4.908, 0.76, 20.721], [7.438, 0.758, 20.92], [1.907, 2.417, 17.248], [4.909, 7.759, 20.719], [3.656, 7.763, 22.303], [3.659, 4.262, 22.308], [9.859, 0.693, 18.54], [3.525, 9.565, 18.866], [3.489, 4.028, 16.672], [1.073, 6.015, 21.2], [7.526, 9.638, 16.503], [3.515, 5.927, 18.671], [6.323, 6.009, 21.205], [7.437, 7.761, 20.918], [4.908, 4.26, 20.723], [10.16, 0.761, 20.72], [8.845, 9.368, 18.255], [10.205, 6.014, 22.673], [2.118, 6.153, 17.158], [0.927, 2.498, 15.396], [3.418, 2.536, 18.837], [2.186, 7.765, 20.912], [2.188, 0.764, 20.914], [3.302, 0.811, 16.987], [6.322, 2.507, 21.206], [7.33, 2.364, 17.304], [1.07, 9.514, 21.201], [0.752, 2.527, 18.98], [4.672, 0.725, 18.586], [10.201, 9.514, 22.675], [1.073, 2.513, 21.203], [2.511, 2.514, 22.732], [8.771, 2.463, 18.785], [1.91, 9.331, 15.251], [8.848, 6.227, 18.39], [6.059, 5.869, 18.98], [4.947, 9.51, 22.674], [8.91, 4.258, 22.303], [4.953, 2.51, 22.68], [4.955, 6.014, 22.679], [7.758, 9.51, 22.739], [2.187, 4.263, 20.916], [3.464, 7.873, 17.094], [9.922, 4.296, 18.533], [10.159, 4.259, 20.718], [2.142, 9.534, 17.297], [0.862, 7.755, 17.168], [2.271, 6.548, 15.157], [5.159, 0.892, 14.487], [0.479, 5.775, 11.388], [6.645, 10.005, 14.786], [0.782, 6.011, 19.109], [5.092, 2.276, 9.823], [6.522, 2.054, 13.378], [8.977, 8.674, 15.314], [0.374, 1.389, 13.984], [5.94, 2.518, 11.609]]}, "structure_after_r2SCAN": {"cell_angstrom": [10.5, 10.5, 28.0], "elements": "Si Si O O O O Si Si O Si Si Si O O Si O O O O O Si Si Si O Si Si O O Si Si O Si O O O O O Si Si O O O O O O O O O O O Si O Si O O O Si O O O Si O O O O O O O O Si Si O O O O O Hf Hf Hf O O O Hf O O O O O Hf O Hf O Hf O O O O Hf O O Hf O Hf Hf Hf O O Hf Hf O Hf O O O O O Hf O O O O O Hf Hf Hf O Hf O Hf O O O O O O Hf O O O O O Hf O Hf O O Bi Bi O O O O O Sn Sn", "tags": "11101110100010000010101010011111000100001110011001001010010111100110010111211111121212222121212112221222111211222212111221212112221111222222112111111111111", "positions_angstrom": [[2.716, 0.917, 11.69], [8.226, 0.972, 9.262], [1.76, 5.857, 9.738], [2.651, 1.291, 7.257], [3.714, 8.033, 10.519], [7.463, 10.286, 11.972], [4.06, 7.784, 12.076], [8.625, 1.405, 6.148], [8.121, 7.85, 12.746], [2.862, 2.906, 7.188], [1.826, 6.92, 8.541], [10.411, 3.842, 6.098], [2.831, 8.334, 12.992], [6.499, 3.457, 7.421], [7.624, 4.631, 7.465], [4.256, 3.054, 6.266], [7.015, 5.874, 6.642], [8.949, 10.359, 5.725], [5.529, 8.441, 12.278], [7.37, 8.236, 5.6], [8.995, 0.41, 12.01], [3.783, 0.12, 7.295], [3.633, 2.977, 10.031], [3.461, 9.398, 6.264], [7.054, 8.689, 11.833], [7.291, 8.768, 8.806], [8.755, 1.414, 7.791], [9.839, 9.827, 12.95], [9.275, 8.464, 13.725], [8.11, 3.969, 10.322], [1.754, 4.866, 12.374], [3.338, 4.858, 12.491], [2.096, 7.242, 5.395], [6.136, 8.044, 7.916], [7.091, 1.838, 5.662], [7.802, 4.476, 16.597], [9.135, 4.276, 7.011], [0.604, 6.722, 5.882], [6.324, 7.329, 6.452], [3.176, 3.6, 8.646], [1.943, 1.041, 13.048], [9.395, 1.684, 12.915], [6.997, 4.192, 11.471], [7.843, 4.937, 9.029], [9.776, 2.42, 5.516], [7.357, 8.156, 10.305], [1.547, 8.434, 9.094], [1.421, 3.504, 6.681], [3.222, 7.095, 7.718], [9.657, 4.13, 10.738], [3.409, 7.758, 6.239], [8.639, 8.682, 7.847], [1.675, 8.033, 14.127], [4.869, 7.239, 5.731], [4.166, 6.221, 12.385], [10.0, 7.893, 5.617], [8.78, 8.806, 6.198], [2.211, 10.104, 10.92], [7.026, 10.352, 9.054], [7.727, 2.35, 10.001], [4.322, 4.532, 15.325], [4.048, 3.95, 11.308], [2.425, 2.094, 10.606], [5.224, 0.85, 7.07], [3.758, 9.966, 8.756], [0.145, 7.582, 13.594], [3.862, 4.123, 13.845], [0.204, 5.249, 5.261], [0.657, 6.54, 7.499], [2.817, 9.165, 9.789], [5.748, 2.313, 6.549], [9.325, 0.447, 10.386], [0.464, 4.636, 16.786], [5.731, 2.812, 18.61], [7.4, 2.766, 22.271], [4.322, 0.95, 12.089], [6.776, 6.274, 16.784], [4.249, 4.415, 18.211], [4.456, 8.176, 18.148], [8.204, 1.175, 16.358], [5.696, 0.905, 16.671], [2.15, 6.27, 22.264], [9.69, 8.087, 18.212], [9.842, 2.769, 22.214], [5.186, 5.862, 15.581], [7.402, 6.264, 22.266], [2.144, 9.77, 22.268], [9.796, 8.021, 20.257], [8.547, 8.018, 21.843], [0.462, 9.865, 18.604], [5.96, 9.766, 20.743], [0.278, 0.799, 16.38], [8.548, 1.015, 21.846], [5.149, 3.396, 16.154], [7.073, 4.512, 20.454], [6.119, 8.163, 16.788], [5.644, 9.814, 18.68], [3.294, 1.017, 21.844], [4.546, 1.016, 20.259], [7.075, 1.013, 20.457], [1.613, 2.776, 16.783], [4.547, 8.015, 20.257], [3.294, 8.019, 21.84], [3.296, 4.518, 21.845], [9.518, 0.983, 18.032], [3.176, 9.816, 18.503], [3.004, 4.51, 16.344], [0.711, 6.271, 20.737], [7.129, 9.865, 16.187], [3.243, 6.195, 18.302], [5.96, 6.265, 20.742], [7.074, 8.017, 20.455], [4.546, 4.516, 20.26], [9.798, 1.017, 20.258], [8.467, 9.656, 17.924], [9.843, 6.27, 22.211], [1.766, 6.359, 16.889], [1.102, 2.748, 14.916], [3.134, 2.826, 18.382], [1.824, 8.021, 20.449], [1.825, 1.02, 20.452], [2.857, 1.03, 16.64], [5.959, 2.763, 20.744], [6.962, 2.646, 16.947], [0.708, 9.77, 20.738], [0.419, 2.616, 18.456], [4.298, 0.992, 18.171], [9.838, 9.77, 22.213], [0.711, 2.769, 20.74], [2.149, 2.77, 22.269], [8.439, 2.752, 18.362], [1.468, 9.524, 14.83], [8.501, 6.502, 17.875], [5.791, 6.05, 18.468], [4.585, 9.766, 22.211], [8.547, 4.514, 21.841], [4.591, 2.766, 22.217], [4.593, 6.27, 22.217], [7.396, 9.766, 22.276], [1.825, 4.519, 20.454], [3.096, 8.177, 16.701], [9.488, 4.596, 18.084], [9.797, 4.515, 20.255], [1.789, 9.75, 16.958], [0.519, 8.01, 16.77], [2.072, 6.694, 14.916], [4.723, 0.936, 14.343], [0.297, 5.809, 11.251], [6.198, 10.0, 14.47], [0.425, 6.285, 18.665], [5.064, 2.249, 9.863], [6.15, 2.296, 13.557], [8.649, 8.76, 15.178], [0.403, 1.076, 14.225], [5.866, 2.557, 11.657]]}, "run_times": ["melt and quench of 2 cells with the learned potential PET-MAD, 64 runs (155 atoms): 1,879 to 5,284 s each on 4 vCPUs (AMD EPYC, Intel Xeon).", "r²SCAN relaxation, 128 runs (155 atoms): 81 to 1,087 s each on 16 vCPUs (AMD EPYC, Intel Xeon).", "HSE06 single point, 4 runs (155 atoms): 502 to 830 s each on 16 vCPUs (AMD EPYC, Intel Xeon)."]}